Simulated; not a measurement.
{"formula": "NbON", "space_group": "P2_1/m", "property": "effective masses", "method": {"name": "r²SCAN without spin–orbit coupling or phonons, as the bare bands' conductivity masses, averaged over each edge's carriers at 300 K", "program": "The DFT code and BoltzTraP2 26.3.1", "known_error": "In our tests against HSE06 with spin–orbit coupling, r²SCAN's mean masses were 8% off for the electrons of 12 semiconductors and 13% off for the holes of nine, which were mostly too light."}, "notes": ["A carrier's mass is the harmonic mean over directions.", "The distance to the next band is the least at one k-point, among the states within 0.1 eV of the edge.", "Coordinates of k are in the reciprocal axes of the conventional cell.", "The remaining notes are on the crystal's structure and ground state.", "The gap in r²SCAN is typically 20 to 30% too narrow, by our tests."], "structure": {"cell": {"a": 3.859, "b": 3.32, "c": 5.284, "beta": 106.74}, "sites": [["Nb", "2e", 0.1448, 0.25, 0.2865], ["O", "2e", 0.7674, 0.25, 0.9294], ["N", "2e", 0.7319, 0.25, 0.4422]], "relaxed_in": "r²SCAN", "starting_structure": "a calculated one from the Alexandria database"}, "values": {"electron_mass_mₑ": 0.64, "electron_masses_by_direction_mₑ": {"along b": 0.49, "at 15° from [10−1]": 0.55, "at 3° from [101]": 1.3}, "electron_density_of_states_mass_mₑ": 0.67, "effective_density_of_conduction_states_at_300_K_per_cm3": 1.4e+19, "conduction_bottom_at": "Γ", "distance_to_the_next_conduction_band_eV": 1.38, "hole_mass_mₑ": 1.3, "hole_masses_by_direction_mₑ": {"along b": 1.1, "at 10° from c": 1.3, "at 10° from the normal to the bc plane": 1.6}, "hole_density_of_states_mass_mₑ": 2.0, "effective_density_of_valence_states_at_300_K_per_cm3": 7.1e+19, "valence_top_at": "zone-boundary point k = (0, 0, 0.5)", "distance_to_the_next_valence_band_eV": 0.19}, "ground_state": {"method": "r²SCAN", "program": "dft", "energy_above_hull_meV_per_atom": 68, "magnetic_order": "none"}, "notes_on_the_results": {"notes": ["The remaining notes are on the crystal's structure and ground state.", "The crystal lies 68 meV per atom above another structure of this formula, a measured one (COD 1525453) in space group P2_1/c."]}, "run_times": {"this_property": ["r²SCAN single point with band energies, 5 runs (6 atoms, 144 k-points): from 12 s (bands at 271 k-points) to 26 s (bands at 320 k-points) on 4 vCPUs (Intel Xeon), summing to 91 s.", "BoltzTraP2, band interpolation and Boltzmann transport (6 atoms, 3 bands, 765 irreducible k-points): 22 s on 4 vCPUs (AMD EPYC).", "Together these used 7.5 vCPU-minutes."]}}